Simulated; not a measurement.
{"material": "P6₃/mmc Ti₂AlN(0001) on P6/mmm ThNi₂(10-11)", "family": "joints between two conductors", "design": {"substrate": "ThNi2", "film": "Ti2AlN", "fit": 1}, "method": "One abrupt interface between two stoichiometric slabs in vacuum, at 0 K, with the film strained to the substrate. Indices are on the axes of each space group's standard setting. Each crystal was relaxed beforehand in r²SCAN+rVV10 in VASP. The learned potential PET-MAD ranked its faces and endings, and with D3 chose the arrangement, and but for magnetic metals and some other magnets set the film's thinning and inner displacements and each slab's far face, which DFT holds as they are. r²SCAN+rVV10 in our DFT code (PAW, 480 eV, dipole correction) relaxed up to 6 Å on each side of the interface, and the same atoms of each slab alone, for up to three pairs of endings. The values are those of the pair with the highest work of separation less the cost of its two cuts, which is the potential's less what the bare slabs gain in DFT.", "check_against_measurements": {"summary": "The works were compared with published values for 30 pairs. The 6 pairs of solid elements, whose values rest on estimated surface energies, were 0.27 J/m² off (root mean square), but the 24 of a metal on a carbide, nitride or boride, mostly measured as liquid drops and then raised by 28% (the median by which the solid metals' calculated surface energies exceed their liquids' measured surface tensions), were 1.3 J/m² too high on average, and their differences hardly beat predicting none (1.15 against 1.26 J/m²). The work functions of 41 faces, nearly all of elements, were 0.31 eV off, and 0.11 eV too low on average. Works between other compounds, and the distance, are unchecked. About a fifth of the library was added after this comparison: most of its magnets, ordered alloys and semimetals, every crystal of over 24 atoms, and those with Pr, Nd or a noble gas.", "properties": {"work of separation": {"bar": "missed, with an error in a change of 1.18 J/m², against a bar of 0.45 and 1.44 for predicting no change", "least_change_taken_as_resolved": "1.45 J/m²"}, "contact potential": {"bar": "missed, with an error in a change of 0.41 eV, against a bar of 0.30 and 0.82 for predicting no change", "least_change_taken_as_resolved": "0.45 eV"}}}, "warnings": ["Nothing tests how far the two crystals would react in time, or whether this interface could be grown. Other faces, endings or oxygen contents can give very different values."], "substrate": {"formula": "ThNi2", "space_group": "P6/mmm", "lattice_lengths_A": [4.066, 4.066, 3.759], "face": "(10-11)", "cells_in_the_ending": 1, "outer_planes_before_relaxing": "Ni, Th at 0.4 Å, Ni at 0.9 Å, Ni at 2.6 Å", "on_the_relaxed_bare_face": "each element's outermost atom lies at a depth of 0.0 Å for Ni and 0.1 Å for Th", "bare_work_function_eV": 3.45}, "film": {"formula": "Ti2AlN", "space_group": "P6_3/mmc", "lattice_lengths_A": [2.975, 2.975, 13.605], "face": "(0001)", "cells_in_the_ending": 1, "outer_planes_before_relaxing": "Ti, N at 1.2 Å, Ti at 2.3 Å", "on_the_relaxed_bare_face": "each element's outermost atom lies at a depth of 0.0 Å for Ti, 1.1 Å for N and 4.5 Å for Al", "note": "The lattice lengths are the unstrained crystal's, and the bare levels the strained film's.", "bare_work_function_eV": 4.9}, "fit": "8 cells of Ti₂AlN(0001) on 3 of ThNi₂(10-11), with [5-1-40] along [1-10-1], in 62.8 Å² and 109 atoms; the film is strained by +2.5% and −0.1% in the plane and −0.6% along its normal", "values": {"work_of_separation_J_per_m2": 3.92, "shortest_distance_across_A": 2.48, "contact_potential_eV": 1.45}, "standard_errors": {}, "definitions": {"work_of_separation_J_per_m2": "The energy to part the interface into two relaxed slabs, with the film still strained.", "shortest_distance_across_A": "The shortest distance between an atom of the substrate and one of the film.", "contact_potential_eV": "The film's work function less the substrate's, on the bare faces that join."}, "search": ["the learned potential PET-MAD, with D3's dispersion, relaxed 32 placings of 2 pairs of endings, and has a work of separation of 4.28 J/m² for this one", "ThNi₂ ends, before relaxing and in one cell of its face, in Ni, Th at 0.4 Å, Ni at 0.9 Å, Ni at 2.6 Å", "Ti₂AlN ends, before relaxing and in one cell of its face, in Ti, N at 1.2 Å, Ti at 2.3 Å"], "other_endings": ["in the same DFT with Ti₂AlN ending in Al, Ti at 2.2 Å, which ranks 0.63 J/m² behind: contact potential +0.59 eV and work of separation 3.27 J/m², with a bare work function of 4.04 eV for Ti₂AlN and Al–Ni nearest across (its joined cell's furthest atom, of Ni, moved 1.12 Å)"], "bonding": "shortest distance across 2.48 Å (Ti–Ni, the film's atom first); contacts within 1.17 times their covalent radii and 0.7 Å of both atoms' shortest: Ti–Ni 28.7 per nm² at 2.48–3.19 Å, Ti–Th 8.0 per nm² at 3.13–3.17 Å", "structure": {"cell_A": [[6.099, 5.15, 0.0], [-6.099, 5.15, 0.0], [0.0, 0.0, 38.4]], "symbols": "Ni Th Ni Ni Th Ni Ni Th Ni Ni Th Ni Ni Th Ni Ni Th Ni Ni Th Ni Ni Th Ni Ni Th Ni Ni Th Ni Ni Th Ni Ni Th Ni Ni Th Ni Ni Th Ni Ni Th Ni Al Ti N Ti Al Ti N Ti Al Ti N Ti Al Ti N Ti Al Ti N Ti Al Ti N Ti Al Ti N Ti Al Ti N Ti Al Ti N Ti Al Ti N Ti Al Ti N Ti Al Ti N Ti Al Ti N Ti Al Ti N Ti Al Ti N Ti Al Ti N Ti", "substrate_atoms": 45, "positions_from_the_learned_potential_A": [[0.02, 7.6, 7.32], [2.06, 5.65, 7.35], [-4.05, 3.55, 7.73], [0.03, 5.34, 9.29], [0.01, 8.29, 9.95], [2.06, 6.05, 10.29], [2.03, 7.66, 11.99], [0.0, 5.49, 12.42], [0.0, 8.46, 12.85], [0.02, 10.22, 14.44], [2.07, 7.93, 14.88], [-0.04, 6.18, 15.44], [-0.66, 7.18, 17.79], [-2.05, 4.9, 17.09], [1.66, 7.78, 17.84], [2.05, 2.45, 7.32], [-2.01, 5.65, 7.35], [4.08, 3.55, 7.73], [-4.04, 5.34, 9.29], [2.05, 3.13, 9.95], [-2.0, 6.05, 10.29], [-2.03, 7.66, 11.99], [-4.07, 5.49, 12.42], [2.03, 3.31, 12.85], [1.99, 5.07, 14.44], [-2.05, 8.07, 15.04], [-4.06, 6.19, 15.44], [-3.43, 7.18, 17.79], [-5.86, 5.06, 17.09], [4.05, 4.04, 17.97], [-2.02, 2.45, 7.32], [0.02, 0.5, 7.35], [0.01, 3.55, 7.73], [4.1, 5.34, 9.29], [-2.02, 3.13, 9.95], [0.03, 0.9, 10.29], [-0.0, 2.51, 11.99], [4.07, 5.49, 12.42], [-2.03, 3.31, 12.85], [-2.04, 5.13, 14.41], [-0.07, 2.78, 14.88], [4.05, 5.94, 15.54], [-2.04, 2.27, 17.53], [1.77, 5.05, 17.09], [0.35, 2.63, 17.84], [-0.51, 7.16, 31.08], [-2.05, 6.33, 28.86], [-0.52, 5.47, 27.7], [-0.53, 7.19, 26.56], [-2.05, 6.34, 24.36], [-0.53, 7.19, 22.18], [-0.54, 5.47, 21.04], [-2.05, 6.37, 19.89], [-5.09, 4.59, 31.08], [-0.52, 8.9, 28.86], [1.0, 8.04, 27.7], [-5.1, 4.61, 26.56], [-0.53, 8.91, 24.36], [-5.1, 4.62, 22.16], [1.02, 8.04, 21.04], [-0.51, 8.88, 19.91], [-3.56, 7.16, 31.08], [1.0, 1.18, 28.86], [-3.57, 5.47, 27.7], [-3.57, 7.19, 26.56], [1.0, 1.19, 24.36], [-3.58, 7.19, 22.18], [-3.57, 5.47, 21.04], [1.04, 1.19, 19.9], [4.06, 4.59, 31.08], [2.53, 3.75, 28.86], [-2.05, 8.04, 27.7], [4.05, 4.61, 26.56], [2.52, 3.76, 24.36], [4.05, 4.63, 22.15], [-2.05, 8.06, 21.04], [2.5, 3.73, 19.91], [-0.51, 2.01, 31.08], [4.05, 6.33, 28.86], [5.57, 5.47, 27.7], [-0.53, 2.04, 26.56], [4.05, 6.34, 24.36], [-0.54, 2.04, 22.14], [5.57, 5.48, 21.0], [4.05, 6.29, 19.78], [1.01, 4.59, 31.08], [-0.52, 3.75, 28.86], [1.0, 2.89, 27.7], [1.0, 4.61, 26.56], [-0.53, 3.76, 24.36], [0.99, 4.62, 22.16], [0.98, 2.89, 21.04], [-0.54, 3.75, 19.85], [2.53, 7.16, 31.08], [1.0, 6.33, 28.86], [2.53, 5.47, 27.7], [2.52, 7.19, 26.56], [1.0, 6.34, 24.36], [2.53, 7.19, 22.14], [2.52, 5.48, 21.0], [0.95, 6.35, 19.9], [-2.04, 4.59, 31.08], [-3.57, 3.75, 28.86], [-2.05, 2.89, 27.7], [-2.05, 4.61, 26.56], [-3.58, 3.76, 24.36], [-2.05, 4.61, 22.15], [-2.05, 2.87, 20.98], [-3.57, 3.75, 19.85]], "relaxed_positions_A": [[0.02, 7.6, 7.32], [2.06, 5.65, 7.35], [-4.05, 3.55, 7.73], [0.03, 5.34, 9.29], [0.01, 8.29, 9.95], [2.06, 6.05, 10.29], [2.03, 7.66, 11.99], [0.0, 5.49, 12.42], [0.0, 8.46, 12.85], [0.02, 10.2, 14.47], [2.1, 7.91, 14.88], [-0.02, 6.19, 15.53], [-0.73, 7.21, 17.83], [-2.04, 4.89, 17.14], [1.62, 7.74, 17.82], [2.05, 2.45, 7.32], [-2.01, 5.65, 7.35], [4.08, 3.55, 7.73], [-4.04, 5.34, 9.29], [2.05, 3.13, 9.95], [-2.0, 6.05, 10.29], [-2.03, 7.66, 11.99], [-4.07, 5.49, 12.42], [2.03, 3.31, 12.85], [1.99, 5.05, 14.47], [-2.04, 8.01, 15.07], [-4.07, 6.18, 15.53], [-3.37, 7.2, 17.83], [-5.85, 5.04, 17.15], [4.05, 4.14, 17.96], [-2.02, 2.45, 7.32], [0.02, 0.5, 7.35], [0.01, 3.55, 7.73], [4.1, 5.34, 9.29], [-2.02, 3.13, 9.95], [0.03, 0.9, 10.29], [0.0, 2.51, 11.99], [4.07, 5.49, 12.42], [-2.03, 3.31, 12.85], [-2.04, 5.11, 14.44], [-0.09, 2.76, 14.88], [4.06, 5.92, 15.66], [-2.05, 2.28, 17.63], [1.76, 5.04, 17.15], [0.39, 2.6, 17.82], [-0.52, 7.15, 31.14], [-2.05, 6.31, 28.92], [-0.52, 5.45, 27.76], [-0.53, 7.17, 26.61], [-2.05, 6.32, 24.42], [-0.53, 7.16, 22.21], [-0.54, 5.43, 21.06], [-2.05, 6.33, 19.92], [-5.09, 4.57, 31.14], [-0.52, 8.89, 28.92], [1.0, 8.03, 27.76], [-5.1, 4.6, 26.61], [-0.53, 8.9, 24.42], [-5.1, 4.58, 22.19], [1.02, 8.01, 21.06], [-0.51, 8.85, 19.92], [-3.56, 7.15, 31.14], [1.0, 1.16, 28.92], [-3.57, 5.45, 27.76], [-3.58, 7.17, 26.61], [1.0, 1.17, 24.42], [-3.57, 7.16, 22.21], [-3.56, 5.43, 21.06], [1.06, 1.16, 19.92], [4.06, 4.57, 31.14], [2.53, 3.74, 28.92], [-2.05, 8.03, 27.76], [4.05, 4.6, 26.61], [2.52, 3.75, 24.42], [4.05, 4.6, 22.18], [-2.05, 8.03, 21.07], [2.51, 3.7, 19.92], [-0.52, 2.0, 31.14], [4.05, 6.31, 28.92], [5.57, 5.45, 27.76], [-0.53, 2.02, 26.61], [4.05, 6.32, 24.42], [-0.54, 2.0, 22.17], [5.58, 5.44, 21.02], [4.05, 6.26, 19.81], [1.01, 4.57, 31.14], [-0.52, 3.74, 28.92], [1.0, 2.88, 27.76], [1.0, 4.6, 26.61], [-0.53, 3.75, 24.42], [1.0, 4.58, 22.19], [0.97, 2.86, 21.06], [-0.54, 3.71, 19.85], [2.53, 7.15, 31.14], [1.0, 6.31, 28.92], [2.52, 5.45, 27.76], [2.52, 7.17, 26.61], [1.0, 6.32, 24.42], [2.53, 7.15, 22.17], [2.51, 5.44, 21.02], [0.93, 6.31, 19.92], [-2.04, 4.57, 31.14], [-3.57, 3.74, 28.92], [-2.05, 2.88, 27.76], [-2.05, 4.6, 26.61], [-3.58, 3.75, 24.42], [-2.05, 4.58, 22.18], [-2.05, 2.85, 21.02], [-3.56, 3.71, 19.85]], "largest_force_eV_per_A": 0.016}, "run_times": ["structure search with the learned potential PET-MAD and D3 (109 atoms): 271 s on 16 vCPUs (AMD EPYC).", "r²SCAN+rVV10 relaxation of a slab in our DFT code, 5 runs (45 to 109 atoms): 31 to 205 s each on 16 vCPUs (AMD EPYC).", "r²SCAN+rVV10 single point of a slab in our DFT code, 5 runs (45 to 109 atoms): 58 to 190 s each on 16 vCPUs (AMD EPYC, Intel Xeon)."]}